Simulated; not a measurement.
{"material": "amorphous Sn₈₀Zn₂₀ oxide", "family": "amorphous oxide semiconductors", "design": {"base": "Sn", "second": "Zn", "second_percent": 20, "third": null, "third_percent": 0, "fourth": null, "fourth_percent": 0}, "nominal_atomic_percent": {"O": 64.29, "Sn": 28.57, "Zn": 7.14}, "method": "One cell of this glass, which learned potentials quenched from the melt and DFT then relaxed. One cell's values scatter about the glass's. Springs kept the hot anions from pairing. So fast a quench leaves more disorder than a real glass has, and the composition may really crystallise or unmix. VASP then calculated the cells in r²SCAN+rVV10 at one k-point, without spin. A cell counts as relaxed if no force is over 0.15 eV/Å. A learned potential proposes how the ions follow a strain or a field, and directions in which it slides are pinned. That can leave one cell's modulus a fifth too high. The moduli are Voigt's averages, an upper bound. Neighbours are counted within 1.32 times the cation's usual distance to its three nearest anions, and their means are over the cations. The mean bond length averages each kind of bond's median. The formation energy is from the elements' crystals and molecules, whose runs had their own cutoff and k-meshes, with no correction. The electrons' responses are plain r²SCAN's. The spectrum is of independent electrons on a finer mesh, with the empty bands raised by HSE06's shift. Tauc's line is fitted where α is 30,000 to 200,000 per cm, and no gap is given where it ends well below the cells' lowest transitions. The index is at 633 nm, from ε∞ in a finite field, with that spectrum's dispersion.", "check_against_measurements": {"summary": "Against measurements on dense films and bulk glasses of oxides and oxynitrides, this method's mean error, and its root-mean-square error in a change, were: density 1% low and 5% (45 cases); Young's modulus 18% low and 21% (29 cases); index 1% high and 3% (34 cases); dielectric constant κ 3% low and 37% (76 cases); Tauc gap 13% low and 23% (31 cases, and 1 with no value). Over amorphous materials of all sorts, they were 1% high and 2% for 50 bond lengths, and 1% high and 13% for 53 coordination numbers. No formation energy or thermal conductivity was compared.", "properties": {"density": {"bar": "met", "least_change_taken_as_resolved": "12%"}, "Young's modulus": {"bar": "missed, with an error in a change of 21% (23% among films), against a bar of 11% and 64% for predicting no change", "least_change_taken_as_resolved": "26%"}, "refractive index": {"bar": "missed, with an error in a change of 4.1% among films, against a bar of 3.5% and 19% for predicting no change", "least_change_taken_as_resolved": "7%"}, "dielectric constant κ": {"bar": "missed, with an error in a change of 37% (45% among films), against a bar of 15% and 90% for predicting no change", "least_change_taken_as_resolved": "57%"}, "mean bond length": {"bar": "missed, with an error in a change of 2.7% among films, against a bar of 2% and 22% for predicting no change", "least_change_taken_as_resolved": "4%"}, "mean coordination number": {"bar": "missed, with an error in a change of 13% (15% among films), against a bar of 10% and 69% for predicting no change", "least_change_taken_as_resolved": "17%"}}}, "atoms_in_the_cell": {"O": 63, "Sn": 28, "Zn": 7}, "density_g_per_cm3": 6.704, "youngs_modulus_gpa": 127.212, "mean_coordination": 5.8, "mean_bond_length_angstrom": 2.074, "formation_energy_ev_per_atom": -1.725, "bulk_modulus_gpa": 114.858, "shear_modulus_gpa": 48.355, "failures": [], "structure_from_the_learned_potential": {"cubic_cell_side_angstrom": 10.612, "positions_angstrom": {"O": [[0.177, 6.123, 0.654], [2.585, 1.639, 3.276], [3.34, 5.707, 6.696], [4.25, 1.563, 9.014], [2.418, 0.094, 7.242], [4.966, 1.762, 0.897], [8.964, 4.084, 4.796], [0.596, 6.962, 8.213], [9.565, 8.479, 0.063], [8.204, 4.724, 7.933], [6.277, 6.499, 3.097], [5.273, 8.829, 10.023], [8.58, 1.053, 1.437], [5.375, 4.292, 0.108], [0.09, 1.688, 9.006], [3.479, 7.737, 3.057], [4.063, 8.323, 5.752], [5.54, 6.547, 8.848], [8.279, 10.255, 8.261], [6.538, 7.964, 6.269], [1.804, 9.901, 4.683], [7.393, 2.8, 9.606], [2.518, 3.263, 7.978], [2.588, 4.863, 1.664], [4.424, 0.57, 4.846], [8.608, 2.07, 7.283], [10.225, 9.455, 6.46], [0.123, 4.612, 9.079], [2.779, 5.369, 9.563], [8.849, 6.943, 5.683], [8.211, 7.686, 8.584], [0.592, 3.303, 3.302], [4.562, 3.305, 2.897], [7.227, 8.579, 1.316], [1.306, 7.451, 5.754], [4.479, 10.021, 1.777], [4.842, 6.633, 1.031], [7.623, 10.365, 5.621], [9.222, 6.196, 3.036], [7.222, 3.887, 1.9], [10.047, 3.45, 0.789], [2.544, 10.593, 10.26], [2.372, 7.908, 0.321], [6.663, 0.381, 10.084], [9.743, 0.989, 3.83], [9.114, 9.065, 3.517], [5.583, 10.356, 7.533], [6.553, 1.351, 2.987], [3.999, 5.213, 4.27], [0.488, 4.685, 6.132], [6.167, 2.459, 6.395], [0.55, 9.7, 8.857], [8.159, 5.71, 10.487], [3.038, 3.023, 5.384], [5.203, 4.045, 8.116], [2.265, 2.754, 10.542], [6.229, 9.261, 3.76], [0.646, 8.384, 2.142], [0.613, 1.582, 6.162], [6.292, 5.052, 5.715], [3.21, 8.034, 8.229], [0.629, 0.265, 1.633], [1.475, 5.823, 3.784]], "Sn": [[1.192, 4.452, 0.26], [2.097, 1.381, 8.846], [0.347, 9.857, 3.451], [6.77, 1.233, 8.037], [3.916, 7.196, 9.915], [3.91, 3.54, 9.574], [2.472, 1.023, 5.382], [5.442, 4.937, 2.129], [10.277, 1.955, 2.076], [4.519, 1.186, 2.864], [1.607, 5.157, 7.703], [1.522, 8.689, 7.35], [2.994, 6.916, 4.798], [10.293, 5.935, 4.742], [7.722, 3.747, 6.257], [4.565, 0.048, 10.413], [8.382, 8.628, 6.73], [7.488, 9.059, 9.998], [2.599, 3.83, 3.435], [9.749, 6.619, 9.57], [5.343, 8.194, 2.275], [5.548, 9.705, 5.65], [10.033, 0.554, 7.509], [7.863, 10.603, 3.589], [6.968, 2.109, 0.932], [4.562, 4.107, 6.138], [6.706, 4.966, 9.262], [0.955, 9.337, 0.249]], "Zn": [[7.099, 6.619, 4.796], [9.347, 3.211, 9.03], [8.872, 4.945, 1.635], [1.967, 6.878, 1.993], [10.503, 2.959, 5.139], [9.091, 7.824, 1.966], [4.842, 7.287, 7.222]]}}, "structure_relaxed_by_dft": {"cubic_cell_side_angstrom": 10.586, "positions_angstrom": {"O": [[0.194, 6.117, 0.652], [2.546, 1.623, 3.272], [3.332, 5.685, 6.648], [4.294, 1.561, 8.97], [2.439, 0.094, 7.225], [4.923, 1.776, 0.889], [8.93, 4.061, 4.77], [0.598, 6.949, 8.174], [9.546, 8.471, 0.054], [8.189, 4.72, 7.925], [6.291, 6.49, 3.077], [5.263, 8.805, 9.994], [8.563, 1.046, 1.429], [5.356, 4.296, 0.127], [0.081, 1.682, 8.996], [3.469, 7.734, 3.035], [4.036, 8.322, 5.73], [5.534, 6.539, 8.823], [8.239, 10.221, 8.252], [6.518, 7.94, 6.247], [1.809, 9.864, 4.695], [7.347, 2.802, 9.59], [2.52, 3.241, 7.95], [2.601, 4.83, 1.648], [4.414, 0.584, 4.841], [8.557, 2.06, 7.274], [10.192, 9.439, 6.435], [0.127, 4.599, 9.055], [2.776, 5.348, 9.532], [8.841, 6.919, 5.683], [8.188, 7.651, 8.561], [0.577, 3.305, 3.283], [4.548, 3.275, 2.925], [7.215, 8.566, 1.313], [1.282, 7.433, 5.699], [4.464, 9.999, 1.773], [4.826, 6.618, 1.029], [7.61, 10.348, 5.611], [9.226, 6.181, 3.034], [7.194, 3.878, 1.916], [10.017, 3.436, 0.774], [2.544, 10.572, 10.226], [2.355, 7.886, 0.297], [6.649, 0.383, 10.085], [9.722, 0.994, 3.832], [9.091, 9.038, 3.514], [5.566, 10.321, 7.521], [6.527, 1.335, 2.97], [4.031, 5.213, 4.224], [0.477, 4.653, 6.123], [6.127, 2.462, 6.356], [0.552, 9.682, 8.825], [8.148, 5.698, 10.473], [3.019, 3.034, 5.371], [5.189, 4.046, 8.1], [2.261, 2.732, 10.513], [6.214, 9.244, 3.751], [0.656, 8.358, 2.144], [0.607, 1.565, 6.159], [6.285, 5.06, 5.716], [3.197, 7.999, 8.192], [0.635, 0.262, 1.629], [1.493, 5.775, 3.776]], "Sn": [[1.19, 4.436, 0.257], [2.088, 1.379, 8.812], [0.354, 9.821, 3.457], [6.694, 1.262, 8.042], [3.908, 7.176, 9.882], [3.91, 3.521, 9.565], [2.468, 1.027, 5.375], [5.407, 4.93, 2.155], [10.254, 1.945, 2.07], [4.49, 1.183, 2.856], [1.61, 5.138, 7.681], [1.52, 8.672, 7.305], [2.995, 6.903, 4.768], [10.284, 5.917, 4.738], [7.709, 3.744, 6.251], [4.556, 0.048, 10.389], [8.358, 8.601, 6.715], [7.473, 9.041, 9.967], [2.581, 3.828, 3.431], [9.733, 6.604, 9.542], [5.34, 8.177, 2.262], [5.533, 9.684, 5.637], [9.978, 0.553, 7.503], [7.844, 10.575, 3.584], [6.941, 2.105, 0.947], [4.569, 4.088, 6.115], [6.689, 4.965, 9.253], [0.955, 9.317, 0.245]], "Zn": [[7.102, 6.603, 4.776], [9.315, 3.201, 9.036], [8.845, 4.925, 1.651], [1.961, 6.851, 1.969], [10.458, 2.926, 5.12], [9.07, 7.797, 1.96], [4.833, 7.26, 7.187]]}}, "run_times": ["melt and quench on the learned potential PET-MAD-S 1.6, 6 runs (98 to 101 atoms): 2,398 to 4,044 s each on 16 vCPUs (AMD EPYC, Intel Xeon).", "r²SCAN+rVV10 relaxation in VASP, 6 runs (98 to 101 atoms): 549 to 1,437 s each on 16 vCPUs (AMD EPYC, Intel Xeon).", "r²SCAN response to a field in VASP, 4 runs (98 to 101 atoms): 2,136 to 3,970 s each on 16 vCPUs (AMD EPYC, Intel Xeon).", "r²SCAN+rVV10 force constants in VASP, 4 runs (98 to 101 atoms): 1,356 to 2,059 s each on 16 vCPUs (AMD EPYC, Intel Xeon).", "r²SCAN+rVV10 elastic constants in VASP, 6 runs (98 to 101 atoms): 1,848 to 2,617 s each on 16 vCPUs (AMD EPYC, Intel Xeon).", "HSE06 levels in VASP, 4 runs (98 to 101 atoms): 213 to 386 s each on 16 vCPUs (AMD EPYC, Intel Xeon).", "r²SCAN optical spectrum in VASP, 4 runs (98 to 101 atoms): 1,388 to 2,723 s each on 16 vCPUs (AMD EPYC, Intel Xeon)."]}